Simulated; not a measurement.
{"material": "Ag(111) on Mo₂B(101) (CuAl₂ structure)", "family": "metal films on borides", "design": {"metal": "Ag(111)", "substrate": "Mo2B(101)"}, "interface": "Ag(111) on Mo₂B(101) (CuAl₂ structure)", "metal_structure": "fcc", "model": "A clean film on a clean face, at 0 K. It is strained to a common cell with at least six of its atoms to a layer, and never to a smaller one or a multiple of that, even where the two lattices match, so it usually meets the face at many different sites. The work of adhesion is the work to part them, or twice the metal's surface energy if that is less. The contact angle follows from it by the Young–Dupré equation.", "method": "r²SCAN+rVV10 with PAW at 450 eV, in the DFT code. The learned potential PET-MAD searched for the face's reconstruction and the film's placing, and DFT relaxed the lowest that it found, with the ceramic's lower half held and the film's outer layers rigid. There is no dipole correction. Each material's crystal and surface energy, and an insulator's band edges, were calculated once beforehand, and aren't among this design's timed runs.", "check_against_measurements": {"summary": "The work of adhesion was compared with published wetting, mostly read at second hand (Samsonov 1973, Passerone 2006 and 2007, and others). Nearly all is of liquid drops, whose works were divided by 0.78, the median ratio of the liquids' measured tensions to the calculated surface energies. On 18 pairs, changes were 1.21 J/m² off, against 1.36 for predicting none. All 18 were calculated to wet fully, though 13 were measured at over 90°, perhaps on oxidised faces. Each value is then twice the metal's surface energy, whatever the substrate. With one disputed pair, Cu on TiB₂, the method is no better than predicting no change. The height is unchecked. Those pairs are all on TiB₂, ZrB₂ and HfB₂, so the other borides are unchecked, as are films of Sb, Bi and compounds.", "properties": {"work of adhesion": {"bar": "missed, with an error in a change of 1.21 J/m² where at most 0.45 was allowed, and 55% of signs right where 80% were needed", "least_change_taken_as_resolved": "1.3 J/m²"}}}, "known_limit": "The work to part is the strained film's, while the metal's surface energy is the unstrained one. The contact angle, the cap on the work of adhesion and any interface energy therefore mix the two, and may be biased where the strain changes the film's area by over 5%, as it does in this cell. The size of that bias wasn't calculated.", "work_of_adhesion_J_per_m2": 2.48, "work_to_part_J_per_m2": 2.76, "work_to_part_before_sides_relax_J_per_m2": 3.01, "work_to_part_by_PET_MAD_J_per_m2": 2.1, "given_back_as_sides_relax_J_per_m2": {"film": 0.17, "ceramic": 0.08}, "contact_angle_degrees": 0, "metal_surface_energy_J_per_m2": 1.24, "ceramic_surface_energy_mean_of_both_faces_J_per_m2": 3.54, "first_layer_above_highest_ceramic_atom_angstrom": 2.21, "first_layer_to_nearest_ceramic_atom": {"Ag–Mo": {"least_angstrom": 2.69, "mean_angstrom": 2.82, "film_atoms": 12, "film_atoms_near_the_least": 12, "near_means_within_angstrom": 0.35}, "Ag–B": {"least_angstrom": 2.31, "mean_angstrom": 3.19, "film_atoms": 12, "film_atoms_near_the_least": 2, "near_means_within_angstrom": 0.35}}, "in_the_top_angstrom_of_a_cell_of_the_bare_face": "2 Mo and 1 B", "area_angstrom2": 80.6, "film_principal_strains": [-0.0272, -0.0405], "angle_as_laid_between_film_shortest_in_plane_bond_and_face_shortest_repeat_degrees": 7.5, "k_mesh": [5, 2, 1], "crystals": ["Mo₂B is indexed in I4/mcm, with a = 5.530 Å, c = 4.740 Å, as DFT relaxed it. It started from the Crystallography Open Database's entry 1511240, which PET-MAD relaxed first."], "structure_relaxed_by_PET_MAD": {"cell_angstrom": [[3.344, 4.404, 0.0], [-11.602, 8.809, 0.0], [0.0, 0.0, 30.001]], "elements": ["Mo", "Mo", "Mo", "Mo", "B", "B", "B", "B", "Mo", "Mo", "Mo", "Mo", "Mo", "Mo", "Mo", "Mo", "B", "B", "B", "B", "Mo", "Mo", "Mo", "Mo", "Mo", "Mo", "Mo", "Mo", "B", "B", "B", "B", "Mo", "Mo", "Mo", "Mo", "Mo", "Mo", "Mo", "Mo", "B", "B", "B", "B", "Mo", "Mo", "Mo", "Mo", "Mo", "Mo", "Mo", "Mo", "B", "B", "B", "B", "Mo", "Mo", "Mo", "Mo", "Mo", "Mo", "Mo", "Mo", "B", "B", "B", "B", "Mo", "Mo", "Mo", "Mo", "Ag", "Ag", "Ag", "Ag", "Ag", "Ag", "Ag", "Ag", "Ag", "Ag", "Ag", "Ag", "Ag", "Ag", "Ag", "Ag", "Ag", "Ag", "Ag", "Ag", "Ag", "Ag", "Ag", "Ag", "Ag", "Ag", "Ag", "Ag", "Ag", "Ag", "Ag", "Ag", "Ag", "Ag", "Ag", "Ag", "Ag", "Ag", "Ag", "Ag", "Ag", "Ag", "Ag", "Ag", "Ag", "Ag", "Ag", "Ag"], "positions_angstrom": [[-5.477, 8.922, 5.5], [-10.05, 8.922, 5.5], [0.323, 4.518, 5.5], [-4.249, 4.518, 5.5], [-4.465, 6.844, 5.777], [-5.694, 11.248, 5.777], [1.335, 2.44, 5.777], [0.107, 6.844, 5.777], [-2.078, 6.218, 5.97], [-6.651, 6.218, 5.97], [-7.879, 10.623, 5.97], [-0.85, 1.814, 5.97], [-3.223, 8.277, 7.101], [-7.796, 8.277, 7.101], [2.578, 3.872, 7.101], [-1.995, 3.872, 7.101], [-5.458, 7.604, 7.365], [-6.686, 12.009, 7.365], [0.343, 3.2, 7.365], [-0.885, 7.604, 7.365], [-4.375, 5.589, 7.744], [-5.604, 9.994, 7.744], [-10.176, 9.994, 7.744], [0.197, 5.589, 7.744], [-2.097, 6.254, 8.937], [-6.67, 6.254, 8.937], [-7.898, 10.659, 8.937], [-0.869, 1.85, 8.937], [-6.756, 8.601, 9.232], [-11.328, 8.601, 9.232], [-0.955, 4.197, 9.232], [-5.528, 4.197, 9.232], [-4.47, 8.042, 9.521], [-9.042, 8.042, 9.521], [1.331, 3.638, 9.521], [-3.241, 3.638, 9.521], [-4.43, 5.702, 10.764], [-5.666, 10.099, 10.782], [-10.235, 10.101, 10.762], [0.143, 5.705, 10.77], [-2.104, 5.095, 10.956], [-6.678, 5.091, 10.954], [-7.913, 9.492, 10.975], [-0.872, 0.68, 10.938], [-2.245, 7.462, 11.353], [-6.825, 7.448, 11.353], [-8.052, 11.852, 11.352], [-1.028, 3.05, 11.346], [-4.57, 8.192, 12.52], [-9.149, 8.169, 12.534], [1.221, 3.796, 12.501], [-3.332, 3.797, 12.527], [-3.484, 6.179, 12.961], [-8.077, 6.159, 12.996], [-9.314, 10.562, 12.946], [-2.26, 1.781, 12.991], [-5.739, 5.491, 13.142], [-6.978, 9.853, 13.172], [0.037, 1.09, 13.119], [-1.158, 5.476, 13.138], [-2.301, 7.578, 14.399], [-6.893, 7.541, 14.431], [-8.158, 11.951, 14.383], [-1.065, 3.182, 14.449], [-4.488, 6.9, 14.409], [-9.07, 6.874, 14.45], [1.274, 2.507, 14.374], [-3.249, 2.496, 14.392], [-3.462, 4.859, 14.857], [-4.633, 9.195, 14.879], [-9.418, 9.22, 14.835], [1.167, 4.824, 14.865], [-3.294, 7.04, 17.079], [-1.655, 9.217, 17.23], [-4.352, 9.738, 17.508], [-7.012, 10.059, 16.34], [-2.642, 11.927, 17.192], [-5.36, 12.264, 17.21], [-8.101, 12.721, 17.126], [-10.986, 12.961, 17.443], [-6.366, 14.931, 17.288], [-9.287, 15.177, 17.193], [-0.459, 6.715, 16.64], [1.249, 8.913, 17.283], [-1.942, 6.154, 19.6], [-0.285, 8.343, 19.64], [-3.051, 8.684, 19.745], [-5.846, 9.07, 19.729], [-1.381, 10.901, 19.622], [-4.151, 11.296, 19.768], [-6.92, 11.62, 19.561], [-9.656, 12.027, 19.748], [-5.248, 13.84, 19.663], [-8.001, 14.225, 19.653], [-10.791, 14.613, 19.68], [-9.117, 16.784, 19.766], [-0.678, 5.166, 22.148], [0.994, 7.368, 22.148], [-1.776, 7.735, 22.148], [-4.545, 8.102, 22.148], [-0.103, 9.937, 22.148], [-2.873, 10.304, 22.148], [-5.643, 10.671, 22.148], [-8.412, 11.038, 22.148], [-3.971, 12.873, 22.148], [-6.74, 13.24, 22.148], [-9.51, 13.607, 22.148], [-7.838, 15.809, 22.148], [-3.256, 7.123, 24.501], [-1.584, 9.325, 24.501], [-4.354, 9.692, 24.501], [-7.123, 10.059, 24.501], [-2.682, 11.894, 24.501], [-5.451, 12.261, 24.501], [-8.221, 12.628, 24.501], [-10.99, 12.996, 24.501], [-6.549, 14.831, 24.501], [-9.318, 15.198, 24.501], [-0.486, 6.756, 24.501], [1.186, 8.958, 24.501]]}, "structure_relaxed_by_DFT": {"cell_angstrom": [[3.344, 4.404, 0.0], [-11.602, 8.809, 0.0], [0.0, 0.0, 30.001]], "elements": ["Mo", "Mo", "Mo", "Mo", "B", "B", "B", "B", "Mo", "Mo", "Mo", "Mo", "Mo", "Mo", "Mo", "Mo", "B", "B", "B", "B", "Mo", "Mo", "Mo", "Mo", "Mo", "Mo", "Mo", "Mo", "B", "B", "B", "B", "Mo", "Mo", "Mo", "Mo", "Mo", "Mo", "Mo", "Mo", "B", "B", "B", "B", "Mo", "Mo", "Mo", "Mo", "Mo", "Mo", "Mo", "Mo", "B", "B", "B", "B", "Mo", "Mo", "Mo", "Mo", "Mo", "Mo", "Mo", "Mo", "B", "B", "B", "B", "Mo", "Mo", "Mo", "Mo", "Ag", "Ag", "Ag", "Ag", "Ag", "Ag", "Ag", "Ag", "Ag", "Ag", "Ag", "Ag", "Ag", "Ag", "Ag", "Ag", "Ag", "Ag", "Ag", "Ag", "Ag", "Ag", "Ag", "Ag", "Ag", "Ag", "Ag", "Ag", "Ag", "Ag", "Ag", "Ag", "Ag", "Ag", "Ag", "Ag", "Ag", "Ag", "Ag", "Ag", "Ag", "Ag", "Ag", "Ag", "Ag", "Ag", "Ag", "Ag"], "positions_angstrom": [[-5.477, 8.922, 5.5], [-10.05, 8.922, 5.5], [0.323, 4.518, 5.5], [-4.249, 4.518, 5.5], [-4.465, 6.844, 5.777], [-5.694, 11.248, 5.777], [1.335, 2.44, 5.777], [0.107, 6.844, 5.777], [-2.078, 6.218, 5.97], [-6.651, 6.218, 5.97], [-7.879, 10.623, 5.97], [-0.85, 1.814, 5.97], [-3.223, 8.277, 7.101], [-7.796, 8.277, 7.101], [2.578, 3.872, 7.101], [-1.995, 3.872, 7.101], [-5.458, 7.604, 7.365], [-6.686, 12.009, 7.365], [0.343, 3.2, 7.365], [-0.885, 7.604, 7.365], [-4.375, 5.589, 7.744], [-5.604, 9.994, 7.744], [-10.176, 9.994, 7.744], [0.197, 5.589, 7.744], [-2.097, 6.254, 8.937], [-6.67, 6.254, 8.937], [-7.898, 10.659, 8.937], [-0.869, 1.85, 8.937], [-6.756, 8.601, 9.232], [-11.328, 8.601, 9.232], [-0.955, 4.197, 9.232], [-5.528, 4.197, 9.232], [-4.47, 8.042, 9.521], [-9.042, 8.042, 9.521], [1.331, 3.638, 9.521], [-3.241, 3.638, 9.521], [-4.424, 5.689, 10.774], [-5.657, 10.086, 10.791], [-10.223, 10.09, 10.764], [0.154, 5.692, 10.772], [-2.078, 5.084, 10.942], [-6.657, 5.078, 10.949], [-7.894, 9.48, 10.969], [-0.85, 0.667, 10.928], [-2.242, 7.444, 11.335], [-6.821, 7.437, 11.346], [-8.049, 11.84, 11.338], [-1.019, 3.033, 11.332], [-4.544, 8.145, 12.508], [-9.123, 8.124, 12.526], [1.242, 3.749, 12.478], [-3.303, 3.753, 12.496], [-3.468, 6.141, 12.947], [-8.06, 6.124, 12.985], [-9.296, 10.53, 12.912], [-2.248, 1.745, 12.967], [-5.721, 5.463, 13.153], [-6.965, 9.826, 13.185], [0.052, 1.066, 13.121], [-1.142, 5.443, 13.147], [-2.254, 7.548, 14.358], [-6.861, 7.523, 14.412], [-8.139, 11.928, 14.336], [-1.04, 3.153, 14.426], [-4.473, 6.883, 14.429], [-9.054, 6.864, 14.462], [1.293, 2.487, 14.387], [-3.238, 2.48, 14.376], [-3.474, 4.819, 14.834], [-4.627, 9.163, 14.852], [-9.4, 9.223, 14.81], [1.171, 4.8, 14.835], [-3.316, 7.017, 16.955], [-1.672, 9.19, 17.164], [-4.334, 9.743, 17.458], [-7.01, 10.064, 16.285], [-2.649, 11.95, 17.14], [-5.351, 12.267, 17.145], [-8.084, 12.732, 17.025], [-11.002, 12.962, 17.39], [-6.352, 14.95, 17.228], [-9.29, 15.17, 17.118], [-0.471, 6.699, 16.6], [1.239, 8.901, 17.222], [-1.947, 6.167, 19.487], [-0.287, 8.358, 19.565], [-3.05, 8.693, 19.669], [-5.852, 9.086, 19.65], [-1.385, 10.917, 19.521], [-4.154, 11.306, 19.685], [-6.92, 11.637, 19.468], [-9.66, 12.036, 19.663], [-5.25, 13.853, 19.578], [-8.009, 14.238, 19.552], [-10.795, 14.63, 19.596], [-9.119, 16.797, 19.686], [-0.675, 5.172, 22.023], [0.997, 7.375, 22.023], [-1.773, 7.742, 22.023], [-4.542, 8.109, 22.023], [-0.101, 9.944, 22.023], [-2.87, 10.311, 22.023], [-5.64, 10.678, 22.023], [-8.41, 11.045, 22.023], [-3.968, 12.88, 22.023], [-6.738, 13.247, 22.023], [-9.507, 13.614, 22.023], [-7.835, 15.816, 22.023], [-3.253, 7.13, 24.376], [-1.581, 9.332, 24.376], [-4.351, 9.699, 24.376], [-7.121, 10.066, 24.376], [-2.679, 11.901, 24.376], [-5.449, 12.268, 24.376], [-8.218, 12.635, 24.376], [-10.988, 13.002, 24.376], [-6.546, 14.838, 24.376], [-9.316, 15.205, 24.376], [-0.484, 6.763, 24.376], [1.188, 8.965, 24.376]]}, "work_of_adhesion_is_capped": "The calculated work to part is larger than the metal's own work of cohesion, so the work of adhesion is the latter. The work to part is the interface's, and a margin of under about 0.1 J/m² doesn't settle which would break first.", "run_times": ["search of a film's placings with PET-MAD (120 atoms): 84 s on 16 vCPUs (AMD EPYC).", "r²SCAN+rVV10 relaxation of a slab, 5 runs (48 to 120 atoms): 50 to 599 s each on 16 vCPUs (AMD EPYC, Intel Xeon)."]}